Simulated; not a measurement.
{"formula": "GeAt4O12", "space_group": "P-1", "property": "point defect", "of": {"defect": "Cl on O's site", "site": ["O", "2i", 0.1593, 0.2391, 0.8773]}, "method": {"name": "HSE06 supercell at one k-point, with the atoms held where r²SCAN left them after a search in PBEsol, and corrected for its size", "program": "VASP 6.6.1, with our DFT code for the band gap and the permittivities, and pydefect 0.10.1 for the correction", "known_error": "Twenty donors' levels were 0.13 eV from measured ones on average, but the eight deeper than 0.1 eV were 0.3 off and the worst 1.2."}, "notes": ["Only the nearest neighbours are listed, so longer bonds may be left out.", "The remaining notes are on the crystal's structure and ground state.", "Nearly all the compounds of At from which the hull is built are copies of like elements' compounds, so a missing competing phase is likelier than usual.", "Spin–orbit coupling, left out unless a result names it, is strong in At. In our r²SCAN tests it raised four astatides' formation energies by 0.2 eV per At atom, lowered KAtF₄'s by as much, and narrowed the astatides' gaps by up to 0.9 eV.", "The gap in r²SCAN is typically 20 to 30% too narrow, by our tests.", "With spin–orbit coupling a gap in r²SCAN is usually too narrow, so it needn't be nearer the real one than the gap without."], "caution": "Some of these results are doubtful; see the notes after them.", "structure": {"cell": {"a": 5.065, "b": 6.019, "c": 8.132, "alpha": 88.39, "beta": 87.1, "gamma": 89.83}, "sites": [["Ge", "1a", 0, 0, 0], ["At", "2i", 0.0113, 0.7181, 0.3345], ["At", "2i", 0.4894, 0.7794, 0.728], ["O", "2i", 0.1593, 0.2391, 0.8773], ["O", "2i", 0.1894, 0.0426, 0.1934], ["O", "2i", 0.179, 0.5712, 0.6087], ["O", "2i", 0.2694, 0.1092, 0.5484], ["O", "2i", 0.2723, 0.8001, 0.9319], ["O", "2i", 0.3437, 0.4954, 0.2167]], "relaxed_in": "r²SCAN", "starting_structure": "a guess, made by putting other elements into another crystal's structure, with its cell estimated from like compounds, by learned potentials and a fit to DFT's volumes"}, "values": {"host_band_gap_eV": 3.3, "stable_charges": [1, -1], "transition_levels": [{"charges": "+1/-1", "above_valence_band_eV": 2.22, "below_conduction_band_eV": 1.08}]}, "ground_state": {"method": "r²SCAN", "program": "our DFT code", "energy_above_hull_meV_per_atom": 58, "magnetic_order": "none"}, "notes_on_the_results": {"notes": ["Charges from +1 to −1 were calculated, in a supercell of 68 atoms whose images lie 10.1 Å apart. There, at one mean-value k-point, away from Γ, VASP relaxed 13 defect structures with PBEsol, and then, with r²SCAN, the best at each charge that the defect held. A relaxation stops, often at its first step in the second functional, once it is predicted to gain under 4 meV more in the first or 8 meV in the second, and that gain is counted. One that runs out of steps may have up to 50 meV left. The size correction (after Kumagai and Oba) uses a static permittivity of 14 to 34 by axis. Of three sites it is on the one that is lowest at a charge of +1, by 0.25 and 1.29 eV in PBEsol. Its other charges were started only there, and on another site its levels may differ. Of the six sites that O has, only three were calculated.", "VASP then ran HSE06 on three of the defect's structures and on the perfect cell, with the atoms held. Those are the states that were stable in r²SCAN or might become so, and the hybrid hasn't tested any other charge. The valence-band top is the perfect cell's highest level, moved by r²SCAN's step from its k-point to the true top, and the gap of 3.3 eV is HSE06's by our DFT code. These values leave out spin–orbit coupling, which narrows the ground state's gap by 0.44 eV.", "As the Fermi level rises through the gap, the defect's charge goes from +1 to −1. (+1/−1) lies 2.22 eV above the valence-band top and 1.08 eV below the conduction-band bottom. It takes more than one electron at once (negative U), and there the charge 0 lies 0.40 eV higher.", "Counting from the valence-band top, the study from r²SCAN's energies, in the same gap, has (+1/−1) at 2.22 eV.", "At a charge of +1, it has 1 Ge at 2.38 Å, 1 At at 2.52 Å and 2 O at 2.84 Å, where O had 1 Ge at 1.89 Å, 1 At at 1.98 Å and 2 O at 2.62 to 3.04 Å, and lies 0.5 Å off the site. At a charge of −1, it has 1 Ge at 2.22 Å, where O had 1 Ge at 1.89 Å and 1 At at 1.98 Å (of which 1 At is now 3.01 Å away), and lies 0.6 Å off the site, and one O atom has moved 0.7 Å off its site.", "At a charge of −1, HSE06 leaves a force of 0.8 eV/Å, net of any in the perfect cell, on an atom, so that state might gain up to some tenths of an eV by relaxing.", "HSE06 often makes so wide a gap too narrow, by a few tenths of an eV or, in the widest, by over 2 eV, so levels may lie further from one edge or both than is given, and one just inside the true gap may be missed."]}, "run_times": {"this_property": ["Our DFT code, r²SCAN single point (17 atoms, 40 k-points): 19 s on 4 vCPUs (Intel Xeon).", "Our DFT code, HSE06 single point with band energies (17 atoms, 40 k-points, bands at 2 k-points): 2.3 min on 16 vCPUs (Intel Xeon).", "Our DFT code, r²SCAN single point with band energies (17 atoms, 80 k-points, bands at 4 k-points): 17 s on 16 vCPUs (Intel Xeon).", "Our DFT code, r²SCAN DFPT Γ-point phonons, permittivity and Born charges with their ground state (17 atoms, 72 k-points, 384-point k-mesh for the field's response in a reduced basis): 45 min on 16 vCPUs (Intel Xeon).", "pydefect, finite-size charge corrections, 14 runs: 2 to 4 s each on 4 vCPUs, summing to 36 s.", "Its runs, timed or not, include those on the perfect crystal, and the semilocal search for the defect's structures."]}}